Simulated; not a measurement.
{"step": "HCOOH* → HCO* + OH*", "face": "Rh(211)", "about": "Part of a network of reactions for the thermal atomic layer deposition of Rh on itself. The slab was cut from the crystal at rev-vdW-DF2's lattice (a = 3.811 Å), and is 8.4 Å thick, with its lowest 50% of atoms held. It has (111) terraces three atoms wide, between (100) steps. In rev-vdW-DF2's tests of this slab with Cl, CO and an adatom, a finer k-mesh than the energies' moved an energy of adsorption by up to 0.02 eV (1.3%), a wider cell (where the site was the same) by 0.006 eV (0.4%), and more held layers by 0.03 eV (1.7%), where the percentages are of those energies' mean size. The clean slab has no moment in rev-vdW-DF2, but r²SCAN+rVV10 has a magnetic state that is 2 meV an atom lower, which isn't used.", "method": "Plane-wave PAW DFT in our DFT code. rev-vdW-DF2 made the structures and vibrations, from starts that learned potentials proposed, and r²SCAN+rVV10, optB88-vdW and RPBE are single points on those structures. optB88-vdW is close kin to rev-vdW-DF2, so their agreement shows little, and RPBE has no dispersion, so it binds large fragments too weakly. A star marks what is adsorbed. Each fragment is alone in its cell on a clean face, where a film that grows is crowded and rough. Energies are electronic, with no zero-point energy unless they say so. The slab is Rh72, with its lowest 36 atoms held, in a cell of 1.07 nm² by 25 Å, with a dipole correction. Its k-mesh is 2×2 shifted for structures and 3×3 for energies, which are extrapolated from a Gaussian smearing of 0.2 eV. Each energy had a search for lower electronic states. rev-vdW-DF2's also tested for a magnet, and the other methods have spin only where it found one. Wavenumbers are with the slab held still, so by the reduced mass the stretch of a bond to one of its atoms is too low, by up to about half where that atom is much the lighter. Reactants and products are each at their lowest found, and apart, from runs that aren't among those timed here. Free molecules and solids were relaxed in rev-vdW-DF2 too, in cells and meshes of their own, and each method has one cutoff for them and the slab. Atoms count as bonded within 1.22 times the sum of their covalent radii plus 0.1 Å, and hollows of different stacking aren't told apart.", "search": "The learned potential PET-MAD began 18 scans and 40 guesses with the bonds half made, and refined the lowest, which it also tried at 24 other places. Another learned potential climbed from 32 copies of the lowest tops. DFT tried 4 of the lowest paths, and a lower one may exist. Moves between sites and conformers are taken to be faster than the step. One calculator jumped between all these structures, which is the likely cause of any warning on its trajectory's energy.", "known_errors": ["Against 15 barriers of small molecules on Ru, Rh, Ir and NiAl, derived from measurements (three are those of functionals that match molecular beams, one of them RPBE), the mean absolute error was 0.41 eV (46% of the mean size) in rev-vdW-DF2, 0.50 (55%) in r²SCAN+rVV10, 0.35 (39%) in optB88-vdW and 0.16 (18%) in RPBE. On average rev-vdW-DF2 put the 7 from the gas 0.56 eV (77%) too low, the 5 splittings on the surface 0.29 eV (31%) too low and the 3 recombinations 0.28 eV (22%) too high. In rev-vdW-DF2, 29 differences between them of over 0.2 eV (0.87 on average) were 58% off, and 86% had the right sign. So rev-vdW-DF2 missed our pass mark (0.2 eV and 25%, with differences under 50% off and 85% right in sign). RPBE met it. Trends between faces are barely tested. No measured case had a halogen, a precursor or a large ligand, or was on Mo or a silicide.", "A random 162 steps were searched again on PET-MAD alone, about three times as hard and from another seed. In rev-vdW-DF2 its top was over 0.1 eV lower (about 14% of a typical barrier) in 24, and that much higher in 11. Only 10 of the lower ones were converged saddles that lead to the products, and those were at most 0.5 eV lower.", "As a test of the program alone, VASP made r²SCAN+rVV10 single points on the same structures for 1099 steps of smaller fragments without spin. Its barriers differed from our DFT code's by a mean 0.004 eV (0.6% of their mean size), and by at most 0.03."], "outcome": "The top is a saddle that was converged on DFT's forces, with a negative curvature along its mode. DFT relaxations from its two sides gave the structures before and after it. Those could stop at 0.05 eV/Å, so either may be a shelf and no true minimum.", "top_above_the_reactants_eV": {"rev-vdW-DF2": 0.65, "r²SCAN+rVV10": 0.61, "optB88-vdW": 0.64, "RPBE": 0.89, "range": "0.28 eV, 40% of their mean size (0.04 eV without RPBE)"}, "top_above_the_free_molecule_eV": {"rev-vdW-DF2": -0.35, "r²SCAN+rVV10": -0.59, "optB88-vdW": -0.39, "RPBE": 0.51, "range": "1.10 eV, 239% of their mean size (0.24 eV without RPBE)", "signs": "differ, but only by RPBE's"}, "reaction_energy_eV": {"rev-vdW-DF2": -0.54, "r²SCAN+rVV10": -0.8, "optB88-vdW": -0.45, "RPBE": -0.06, "range": "0.74 eV, 160% of their mean size (0.35 eV without RPBE)", "signs": "agree"}, "rates": {"about": "By transition-state theory, at kT/h over the highest in free energy of the top and the two sides, with no tunnelling, diffusion or count of equivalent paths. Where two fragments meet, a constant is per site, and is to be multiplied by both coverages. The adsorbate's atoms vibrate harmonically on a rigid slab, with imaginary modes and those under 50 cm⁻¹ raised to that, which understates the entropy of what is loosely bound.", "°C": [200, 300, 400], "forward": {"rev-vdW-DF2_zero_point_change_to_the_top_eV": -0.07, "rev-vdW-DF2_prefactor_over_the_top_at_300_°C_per_s": "3.8e+11", "log10_rate_constant_per_s": {"rev-vdW-DF2": [5.3, 6.4, 7.3], "r²SCAN+rVV10": [5.7, 6.8, 7.5], "optB88-vdW": [5.5, 6.6, 7.3], "RPBE": [2.7, 4.3, 5.4], "range": [3.0, 2.5, 2.1], "range_without_RPBE": [0.4, 0.4, 0.2]}}, "backward": {"rev-vdW-DF2_zero_point_change_to_the_top_eV": 0.04, "rev-vdW-DF2_prefactor_over_the_top_at_300_°C_per_s": "7.2e+12", "log10_rate_constant_per_s": {"rev-vdW-DF2": [-0.3, 2.0, 3.6], "r²SCAN+rVV10": [-2.6, 0.1, 2.0], "optB88-vdW": [0.9, 3.0, 4.5], "RPBE": [2.3, 4.2, 5.5], "range": [4.9, 4.1, 3.5], "range_without_RPBE": [3.5, 2.9, 2.5]}}, "from_the_gas": {"about": "Of an ideal gas that is trapped at every collision, and then either leaves or takes this step, on 15 sites a nm².", "collisions_per_site_and_s_at_10_Pa": [12000.0, 11000.0, 10000.0], "log10_chance_per_collision": {"rev-vdW-DF2": [-0.8, -1.3, -1.7], "r²SCAN+rVV10": [0.0, -0.1, -0.3], "optB88-vdW": [-0.4, -1.0, -1.4], "RPBE": [-9.9, -8.9, -8.1], "range": [9.9, 8.8, 7.8], "range_without_RPBE": [0.8, 1.2, 1.4]}}}, "in_rev-vdW-DF2": {"apart": {"HCOOH*": "O to 1 Rh", "HCO*": "C to 3 Rh; O to 2 Rh", "OH*": "O to 2 Rh"}, "along_the_path": {"before": {"eV_against_the_top_on_the_structures_mesh": -0.26, "parting_C2–O4_Å": 1.47, "bonded": "O to 1 Rh (×2); C to 1 Rh"}, "top": {"eV_against_the_top_on_the_structures_mesh": 0.0, "parting_C2–O4_Å": 1.98, "bonded": "O to 1 Rh (×2); C to 1 Rh"}, "after": {"eV_against_the_top_on_the_structures_mesh": -0.83, "parting_C2–O4_Å": 3.88, "bonded": "O to 1 Rh; C to 1 Rh; O to 2 Rh"}}, "at_the_top": {"bonds_to_the_slab_Å": {"O1–Rh(s)": [2.1], "C2–Rh(s)": [2.02], "O4–Rh(s)": [2.03]}, "own_bonds_Å": {"O1–C2": 1.26, "C2–H3": 1.11, "O4–H5": 0.98}, "bader_charge_e": -0.54, "bader_charges_e": {"O1": -1.04, "C2": 0.8, "H3": 0.09, "O4": -0.93, "H5": 0.53}, "work_function_eV": {"clean": 5.15, "with_it": 5.19}, "d_band_centre_of_the_bonded_atoms_when_clean_eV": -1.68, "largest_move_of_a_slab_atom_Å": 0.19, "wavenumbers_cm-1": "281i 106 143 207 351 381 423 522 622 751 876 1130 1348 2923 3577", "structure_Å": "O1 0.00 0.00 1.79; C2 -1.22 -0.03 1.45; H3 -1.96 -0.50 2.13; O4 -1.72 1.83 1.90; H5 -2.69 1.88 2.02; Rh(s) 0.90 0.73 0.04; Rh(s) -1.57 -0.06 -0.53; Rh(s) -1.28 2.52 0.04"}}, "notes": ["No barrier was sought between the gas and its adsorbed state."], "run_times": ["a search for a fragment's poses with the learned potential PET-MAD (77 atoms): 394 s on 16 vCPUs (AMD EPYC).", "a search for a step's saddles with the learned potential PET-MAD (77 atoms): 1,252 s on 16 vCPUs (Intel Xeon).", "rev-vdW-DF2 search for a saddle and its ends in our DFT code, with the learned potential PET-MAD choosing the steps, 2 runs (77 atoms): 508 to 900 s each on 16 vCPUs (AMD EPYC).", "rev-vdW-DF2 relaxation of a slab in our DFT code (72 atoms): 34 s on 16 vCPUs (AMD EPYC).", "rev-vdW-DF2 single point on a slab in our DFT code, with a search for lower electronic states, 3 runs (72 to 77 atoms): 25 to 363 s each on 16 vCPUs (AMD EPYC).", "r²SCAN+rVV10 single point on a slab in our DFT code, with a search for lower electronic states, 2 runs (72 to 77 atoms): 122 to 555 s each on 16 vCPUs (AMD EPYC).", "optB88-vdW single point on a slab in our DFT code, with a search for lower electronic states, 2 runs (72 to 77 atoms): 38 to 206 s each on 16 vCPUs (AMD EPYC, Intel Xeon).", "RPBE single point on a slab in our DFT code, with a search for lower electronic states, 2 runs (72 to 77 atoms): 29 to 40 s each on 16 vCPUs (AMD EPYC).", "searches for saddles and their ends with a learned potential, and not DFT (77 atoms): 39 s on one shared H100.", "rev-vdW-DF2 force constants of an adsorbate by finite differences in our DFT code (77 atoms): 495 s on 16 vCPUs (AMD EPYC)."]}